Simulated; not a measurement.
{"formula": "Sr2CuO2Br2", "space_group": "I4/mmm", "property": "orbital make-up of the electronic states", "method": {"name": "r²SCAN+U+rVV10 (U = 3 eV on Cu), with Löwdin's projections of the states", "program": "our DFT code", "known_error": "In our tests on eleven compounds of Cr to Ni, VASP's U, which acts on other orbitals than our DFT code's, gave the d states 1 to 9 points more of the valence edge, in one made the lowest empty state another band's, and moved the d states' centre up by up to 0.4 eV and the anion's p down by up to 0.6 in the five where those were compared, while another choice of orbitals often changes a share by 10 to 60% of itself."}, "notes": ["Our DFT code projects the states on free atoms' orbitals, made orthogonal by Löwdin's method, and our own script averages over energy, so counts and shares are approximate.", "A shell's centre is the mean energy of the middle 80% of its filled states, over all its element's atoms, and its marks are the means around their 10% and 90% points. Its count includes its share of the bonds, so a formally empty shell has one too.", "What a shell has below the lowest energy that is counted, as in the 2s bands of N, O and F, is left out, so its count can be short.", "Energies are from the valence-band top, and states are counted down to −12 eV. A shell may have gaps between its marks, so its centre is a mean and needn't be a level. Weight in a distant band can pull a mark far out, and the centre too.", "The U lowers the filled states of the shell that it acts on and raises the empty ones, so these figures depend on its size.", "The shares of the highest filled and the lowest empty state are means over any states that are degenerate with them. Those within 0.3 eV can differ, since a flatter band nearby can outweigh that state.", "The rest of the states lies in shells that aren't named, such as most elements' outer s, or in no orbital, as between the atoms. Most metals' empty p shells aren't projected on, so their neighbours' counts and shares take in part of that weight.", "The empty d shell of Sr is projected on for the shares, and not for the counts.", "The d shell of Sr is wide enough to take in part of the neighbours' states, so its weight in the filled states can be too high.", "These states are calculated without spin–orbit coupling, which would split Br 4p.", "The remaining notes are on the crystal's structure and ground state.", "In our tests on ten oxides and oxychlorides of divalent Cu, the gap in r²SCAN with a U missed measured ones by 0.4 eV on average, and was from 1.0 too narrow to 0.4 too wide.", "r²SCAN+U+rVV10 can choose the wrong magnetic order, or give one to a crystal that really has none."], "caution": "The crystal's structure or ground state is in some doubt; see the notes after the results.", "structure": {"cell": {"a": 3.983, "c": 17.118}, "sites": [["Sr", "4e", 0, 0, 0.4031], ["Cu", "2a", 0, 0, 0], ["O", "4c", 0, 0.5, 0], ["Br", "4e", 0, 0, 0.1778]], "relaxed_in": "r²SCAN+U+rVV10 (U = 3 eV on Cu)", "starting_structure": "a calculated one from the Materials Project"}, "values": {"filled_shells": {"Cu 3d": {"electrons_per_atom": 9.3, "centre_eV": -3.61, "lower_mark_eV": -5.1, "upper_mark_eV": -1.3}, "O 2p": {"electrons_per_atom": 5.3, "centre_eV": -2.15, "lower_mark_eV": -4.8, "upper_mark_eV": -0.8}, "Br 4p": {"electrons_per_atom": 5.7, "centre_eV": -2.33, "lower_mark_eV": -3.5, "upper_mark_eV": -1.2}}, "shares_within_0.3_eV_of_the_valence_band_top_percent": {"O 2p": 74, "Cu 3d": 18, "Br 4p": 3, "Sr 4d": 1, "the rest": 4}, "shares_within_0.3_eV_of_the_conduction_band_bottom_percent": {"Cu 3d": 65, "O 2p": 18, "Br 4p": 2, "Sr 4d": 1, "the rest": 13}, "shares_of_the_highest_filled_state_percent": {"O 2p": 79, "Cu 3d": 17, "Br 4p": 1, "the rest": 3}, "shares_of_the_lowest_empty_state_percent": {"Cu 3d": 68, "O 2p": 13, "Br 4p": 3, "Sr 4d": 2, "the rest": 15}}, "ground_state": {"method": "r²SCAN+U+rVV10", "program": "our DFT code", "energy_above_hull_meV_per_atom": 0, "magnetic_order": "antiferromagnetic"}, "notes_on_the_results": {"notes": ["The remaining notes are on the crystal's structure and ground state.", "The electrons with a U may settle in several states, and this is the lowest that a search found in this cell."]}, "run_times": {"this_property": ["Our DFT code, r²SCAN+U+rVV10 single point with density of states, 2 runs (14 atoms, 5×5×5 k-mesh, 1,210-point k-mesh for the density of states, spin-polarised): 39 to 42 s each on 16 vCPUs (AMD EPYC).", "Of these, the runs added for the analysis of the shells (methods run: r²SCAN+U+rVV10) used 11 vCPU-minutes.", "Of these, the runs added for the analysis of the band edges (methods run: r²SCAN+U+rVV10) used 10 vCPU-minutes.", "A calculation may also rest on runs that weren't added for it."]}}